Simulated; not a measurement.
{"formula": "KVMo2O8", "space_group": "C2/c", "property": "magnetic ordering temperature, exchange couplings and magnons", "method": {"name": "r²SCAN+U (U = 1 eV on V and 2.7 eV on Mo) fit to collinear orders' energies, with a classical Monte Carlo", "program": "The DFT code and UppASD 6.0.2", "known_error": "On oxides and fluorides with a U it was mostly too low, and came within a quarter of the measured ordering temperature for 7 of 9 in our first test but only 1 of 11 in a second, where it gave 0.1 to 2 times the measured one, and it was far too high for a ferromagnetic iodide."}, "notes": ["These values belong to the calculated collinear order, which may well not be the real one, and another order would have others.", "The couplings are from the energies of collinear orders, with the relaxed crystal held. 14 runs were made, in cells of up to 48 atoms. The k-meshes have 12 to 25 points.", "The Curie–Weiss temperature is much rougher than an ordering temperature, and can have the wrong sign where couplings compete.", "A coupling's neighbours are the number of such pairs that an atom of its first site has, on average.", "With the same couplings, quantum spins S would have mean-field and Curie–Weiss temperatures (S + 1)/S times as large as these classical ones.", "With a U the couplings and magnons may still be too strong. Classical spins order too low, which can hide that in the temperature.", "The remaining notes are on the crystal's structure and ground state.", "In our tests on oxides, the gap in r²SCAN with a U missed measured ones by 0.5 eV on average, and was about as often too wide as too narrow.", "r²SCAN+U can choose the wrong magnetic order, or give one to a crystal that really has none."], "caution": "Some of these results are doubtful; see the notes after them.", "structure": {"cell": {"a": 17.589, "b": 5.749, "c": 9.065, "beta": 119.74}, "sites": [["K", "4e", 0, 0.6714, 0.25], ["V", "4c", 0.25, 0.25, 0], ["Mo", "8f", 0.1488, 0.2231, 0.2654], ["O", "8f", 0.0442, 0.2803, 0.105], ["O", "8f", 0.1464, 0.06, 0.8502], ["O", "8f", 0.1784, 0.4483, 0.4198], ["O", "8f", 0.2205, 0.2197, 0.1809]], "relaxed_in": "r²SCAN+U (U = 1 eV on V and 2.7 eV on Mo)", "starting_structure": "a guess, made by putting other elements into another crystal's structure, and relaxing or resizing it with learned potentials"}, "values": {"curie_temperature_K": 16, "mean_field_temperature_K": 34, "curie_weiss_temperature_K": 34, "model_keeps_the_order": true, "magnon_bandwidth_meV": 13, "mean_spins_with_what_they_induce_μB": {"V": 2.0}, "chief_couplings": [{"pair": "V–V", "distance_Å": 5.37, "neighbours": 4, "J_meV": 1.44}, {"pair": "V–V", "distance_Å": 5.75, "neighbours": 2, "J_meV": 1.48}, {"pair": "V–V", "distance_Å": 9.07, "neighbours": 2, "J_meV": 0.03}]}, "ground_state": {"method": "r²SCAN+U", "program": "dft", "energy_above_hull_meV_per_atom": 3, "magnetic_order": "ferromagnetic", "kind_of_order_is_decided_in_this_method": false}, "notes_on_the_results": {"notes": ["They are fitted to E = −Σ J e·e over pairs of unit vectors, so a positive J favours parallel spins. There are 6 couplings, out to 9.3 Å, which take in those of longer bonds. Of the couplings, 3 are too small to tell from none, and taken as none. The fit misses the energies by 0.00 meV per spin, where those energies span 5.9 meV per spin.", "All of one atom's couplings add up to: V +8.79 meV.", "In the model this order is stable against every small turn, so no spiral, canting or other order lies lower.", "In one direction its order has next to no stiffness, since its layers or chains are hardly coupled or since couplings cancel, and a lone layer or chain of such spins never quite orders. So the Monte Carlo's figure is only an estimate: the temperature at which the order spreads across the finite sample that was simulated, or across one of its layers. Whether and where the real crystal orders would depend on its anisotropy and on quantum fluctuations, which are left out.", "The magnons are from linear spin-wave theory without anisotropy, and some spins twist almost freely, at least in one direction, so no stiffness is given for the long waves.", "The remaining notes are on the crystal's structure and ground state.", "The magnetic order is undecided, since the lowest states are too close to rank with confidence."]}, "run_times": {"this_property": ["r²SCAN+U single point, 13 runs (spin-polarised): from 18 s (48 atoms, 12 k-points) to 1.7 min (48 atoms, 25 k-points) on 16 vCPUs (Intel Xeon), summing to 11 min.", "r²SCAN+U single point (24 atoms, 24 k-points, spin-polarised): 35 s on 4 vCPUs (Intel Xeon).", "UppASD, classical Heisenberg Monte Carlo temperature scan with the model's ground state and spin waves (2 spins and 8 couplings per cell, supercells of some thousands of spins): 22 s on 16 vCPUs (AMD EPYC).", "Together these used 3.1 vCPU-hours."]}}